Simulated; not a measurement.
{"formula": "MnGaAlO4", "space_group": "Cmcm", "property": "magnetic ground state among collinear orders", "method": {"name": "r²SCAN+U (U = 1.7 eV on Mn)", "program": "dft", "known_error": "On oxides and halides with a U in our tests, it told rightly whether a magnet has a net moment or is an antiferromagnet in 158 of 184, missed measured ordered moments by 0.3 μB on average, and gave an order to 10 of 11 that really have none. Its competing phases and elements may have used any of our builds. Put on one zero, their energies agreed within 0.13 meV per atom in nine of ten, but about one magnetic run in fifty ended in another state."}, "notes": ["The moments are spins alone, and a site's is that within a sphere whose radius is about 0.4 of its atom's shortest bond.", "In our tests on oxides of divalent Mn or Ni, the gap in r²SCAN with a U was mostly too narrow, by up to 1.8 eV."], "caution": "Some of these results are doubtful; see the notes after them.", "structure": {"cell": {"a": 5.855, "b": 8.893, "c": 6.055}, "sites": [["Mn", "4a", 0, 0, 0], ["Ga", "4c", 0, 0.3493, 0.25], ["Al", "4c", 0, 0.6462, 0.25], ["O", "8f", 0, 0.2448, 0.5089], ["O", "8g", 0.2229, 0.506, 0.25]], "relaxed_in": "r²SCAN+U (U = 1.7 eV on Mn)", "starting_structure": "a calculated one from the Alexandria database"}, "values": {"magnetic_order": "antiferromagnetic", "kind_of_order_is_decided_in_this_method": true, "net_moment_μB_per_formula_unit": 0.0, "site_moments_μB": {"Mn": [4.27, -4.27]}, "list_of_orders": [{"order": "the ground state's order (spins opposed in all of the Mn–Mn pairs at 3.04 Å and none at 5.32 Å)", "energy_meV_per_magnetic_atom": -26}, {"order": "spins opposed in all of the Mn–Mn pairs at 3.04 Å and half at 5.32 Å", "energy_meV_per_magnetic_atom": -25}, {"order": "spins opposed in all of the Mn–Mn pairs at 3.04 Å and all at 5.32 Å", "energy_meV_per_magnetic_atom": -22}, {"order": "spins opposed in half of the Mn–Mn pairs at 3.04 Å and half at 5.32 Å", "energy_meV_per_magnetic_atom": -15.6}, {"order": "parallel spins", "energy_meV_per_magnetic_atom": 0}]}, "ground_state": {"method": "r²SCAN+U", "program": "dft", "energy_above_hull_meV_per_atom": 106}, "notes_on_the_results": {"notes": ["By their coarse meshes of k-points, the list's energies can be several meV off.", "Spins are opposed in all of the Mn–Mn pairs at 3.03 Å. The spins form alternating (001) layers, 3.0 Å apart.", "This is the lowest state found from nine collinear starts. The list's distances and energies, per Mn, are from rougher runs with fewer k-points, on the structure relaxed from parallel spins. With the two compared states relaxed and with the full k-points, this state lies 26 meV per Mn below parallel spins. The list leaves out further states, from −13.4 up."]}}